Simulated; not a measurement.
{"formula": "UAu2Al", "space_group": "Pnma", "property": "altermagnetism and spin splitting", "method": {"name": "r²SCAN", "program": "The DFT code and BoltzTraP2 26.3.1", "known_error": "Its classing of a given order agreed with a second analysis for all 137 antiferromagnets in our tests, and r²SCAN overstated the largest splitting by 40% in the one metal that we set against photoemission (Yang et al., arXiv:2405.12575)."}, "notes": ["These values belong to the calculated collinear order, which may well not be the real one, and another order would have others.", "The remaining notes are on the crystal's structure and ground state.", "A partly filled 5f shell has several states in r²SCAN, and a calculation can end in one that is up to 0.1 eV per atom above the lowest, with another gap and another ranking of the magnetic orders. In our tests, r²SCAN's volumes for metals with moments on uranium ran from 4% too small to 7% too large.", "The moments on uranium are the spins alone, without the orbital moment, which opposes the spin and is usually as large or larger. The real moments on uranium, and their order, may be quite different, and in many such metals they vanish.", "DFT can miss strong correlation in the 5f bands of uranium, so the real states at the Fermi level may be quite different.", "r²SCAN can give a metal moments that are too large, or that the real one lacks, and can choose the wrong order."], "values": {"is_altermagnet": true, "largest_spin_moment_within_a_sphere_μB": 2.56, "wave_type": "d", "mean_splitting_in_the_top_1_eV_of_filled_states_eV": 0.028, "mean_splitting_in_the_bottom_1_eV_of_empty_states_eV": 0.053, "largest_splitting_in_those_filled_states_eV": 0.261, "largest_spin_polarisation_of_a_current_percent": null, "is_clearly_below_other_sorts_of_order": null, "best_other_order_less_best_altermagnet_meV_per_magnetic_atom": 7.3}, "structure": {"cell": {"a": 8.456, "b": 6.94, "c": 5.632}, "sites": [["U", "4c", 0.0589, 0.25, 0.1559], ["Au", "8d", 0.1732, 0.0449, 0.6257], ["Al", "4c", 0.3901, 0.25, 0.8428]], "relaxed_in": "r²SCAN", "starting_structure": "a calculated one from the Materials Project"}, "ground_state": {"method": "r²SCAN", "program": "dft", "energy_above_hull_meV_per_atom": 44, "magnetic_order": "antiferromagnetic"}, "notes_on_the_results": {"notes": ["In the calculated order, spins are parallel out to 4.02 Å, and opposed in all of the U–U pairs at 4.36 Å and in none at 5.30 Å. The real crystal's pattern can be another.", "It is an altermagnet, of d-wave type. No translation or inversion takes one spin's atoms to the other's, but a twofold screw rotation does. So the two spins' bands are split, with a sign that changes across two surfaces through Γ. Of the orders that were searched, the best that isn't an altermagnet lies 7.5 meV per U higher. That compares the best order of each sort on the structure and k-points of the search's rougher runs, and so leaves out what each gains by relaxing. An order that alternates from cell to cell is no altermagnet. For each of the 7 distinct ways to double the cell, the one that is most like this order was also run, with no atom moved from this order's own relaxed structure. The lowest of those, which alternates across the (011) planes, lies 7.3 meV per U higher. The energy that is given for the best other order counts the lowest of the doubled cells too.", "The splittings leave out spin–orbit coupling, and are between each band and the same band of the other spin at its k-point. A mean splitting is over a mesh of 251 k-points that is skewed to keep off the planes where symmetry allows no splitting. The largest splitting found in the top 1 eV of the filled states is 0.26 eV, between −1.18 and −0.92 eV from the Fermi level, at a point near k = (0.3, 0.02, 0.05). Bands are paired in order of energy, which understates a splitting where they cross. By BoltzTraP2, at 300 K and with one relaxation time for both spins, a current is polarised by 3% at most, which is less than the k-mesh resolves. Here k is in the reciprocal axes of the conventional cell."]}, "run_times": {"this_property": ["r²SCAN single point with band energies (16 atoms, 280 k-points, bands at 125 k-points, spin-polarised): 78 s on 16 vCPUs (AMD EPYC).", "BoltzTraP2, band interpolation and Boltzmann transport for one spin (16 atoms, 12 bands, 184 irreducible k-points): 3 s on 16 vCPUs (AMD EPYC).", "r²SCAN single point, 8 runs (spin-polarised): from 40 s (16 atoms, 192 k-points) to 5.0 min (32 atoms, 96 k-points) on 16 vCPUs, summing to 18 min.", "Together these used 5.2 vCPU-hours."]}}